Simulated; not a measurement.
{"formula": "LaScSi4", "space_group": "Pbam", "property": "Bader charges", "method": {"name": "r²SCAN, with Bader's analysis of the density", "program": "our DFT code", "known_error": "In our tests on over 100 crystals, our DFT code's and VASP's mean charges of an element differed by 0.01 e in the median, and by about 0.3 e at most, in perchlorates, where our DFT code's match a calculation with all the electrons."}, "notes": ["Sites are numbered by element in the order of the structure's list, and are given only where an element's atoms differ by 0.05 e or more.", "A Bader charge is not an oxidation state: in a salt it's usually smaller, and in an alloy it also counts how the atoms share the space.", "Our own script averages the atoms' charges, and gives any maximum of the density on a bond between two like atoms of a non-metal or metalloid to those atoms.", "Electrons between the atoms, as in an electride, count as an atom's unless the density has a maximum there."], "values": {"mean_charges_e": {"La": 1.47, "Sc": 1.45, "Si": -0.73}, "charges_of_unlike_sites_e": {"Si1": -0.7, "Si2": -0.66, "Si3": -0.86, "Si4": -0.7}, "mean_basin_volumes_Å3": {"La": 22.6, "Sc": 11.2, "Si": 20.9}}, "structure": {"cell": {"a": 7.7, "b": 15.23, "c": 4}, "sites": [["La", "4g", 0.124, 0.1523, 0], ["Sc", "4g", 0.1301, 0.4125, 0], ["Si", "4h", 0.0245, 0.6926, 0.5], ["Si", "4h", 0.1234, 0.9543, 0.5], ["Si", "4h", 0.1268, 0.5462, 0.5], ["Si", "4h", 0.2191, 0.8061, 0.5]], "relaxed_in": "r²SCAN", "starting_structure": "a calculated one from the Alexandria database"}, "ground_state": {"method": "r²SCAN", "program": "our DFT code", "energy_above_hull_meV_per_atom": 87, "magnetic_order": "none"}, "run_times": {"this_property": ["Our DFT code, r²SCAN single point with Bader charges (24 atoms, 216 k-points): 29 s on 16 vCPUs (Intel Xeon)."]}}